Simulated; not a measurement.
{"formula": "Mg3Ni2Ag", "space_group": "P4/mmm", "property": "electric field gradients and quadrupole couplings", "method": {"name": "r²SCAN", "program": "our DFT code", "known_error": "In our tests on 74 crystals, none a known magnet or with a U, 83 quadrupole couplings lay typically 10% from the measured ones, but small ones can be far off, and in four salts with nearly degenerate d orbitals Fe's Mössbauer splittings were mostly 1.6 to 3 times too large."}, "notes": ["The gradients are for atoms at rest. Vzz is the tensor's principal value of largest size. A coupling is the size of eQVzz/h, for the isotope's tabulated quadrupole moment Q (Stone, IAEA, INDC(NDS)-0833, 2021). A site's number counts its element's sites in the structure's order.", "The gradient at Ni is less sure than the known error says. In our repeats of gradients over 0.3 × 10²¹ V/m² that passed our other checks, our DFT code's and VASP's sizes differed by over a quarter at 17 of 48 sites of Ni and 12 of 44 of Ir, against 4% of all others.", "The gradients are those of the magnetic state, whose order, uneven filling of the orbitals or slight distortion can give a site a gradient or an asymmetry that the structure's symmetry forbids. Where it makes a site's atoms differ, the largest is given. An NQR line leaves out the hyperfine field of that order, which would split it."], "caution": "Some of these results are doubtful; see the notes after them.", "structure": {"cell": {"a": 3.016, "c": 10.026}, "sites": [["Mg", "1a", 0, 0, 0], ["Mg", "2g", 0, 0, 0.3051], ["Ni", "2h", 0.5, 0.5, 0.1511], ["Ag", "1d", 0.5, 0.5, 0.5]], "relaxed_in": "r²SCAN", "starting_structure": "a calculated one from the Alexandria database"}, "values": {"sites": {"Mg1": {"Vzz_1e21_V_per_m2": -0.02}, "Mg2": {"Vzz_1e21_V_per_m2": 0.03}, "Ni": {"Vzz_1e21_V_per_m2": -1.03, "asymmetry": 0.0, "isotope": "61Ni", "quadrupole_coupling_size_MHz": 4.02, "highest_NQR_line_MHz": 2.01}, "Ag": {"Vzz_1e21_V_per_m2": 1.48, "asymmetry": 0.0}}}, "ground_state": {"method": "r²SCAN", "program": "our DFT code", "energy_above_hull_meV_per_atom": 48, "magnetic_order": "antiferromagnetic", "kind_of_order_is_decided_in_this_method": false}, "notes_on_the_results": {"notes": ["At Ni and Ag, a coarser mesh of k-points may change the gradient by up to a quarter, or by 0.04 × 10²¹ V/m² where it is small.", "At Mg1 the asymmetry comes out as 0.00, with Vzz along c, and 25Mg's coupling and highest NQR line as 0.086 and 0.026 MHz. Only Vzz is given as a value, and it shows only that the gradient is near zero, since in a metal so small a one may be mostly the k-mesh's noise.", "At Mg2 the asymmetry comes out as 0.00, with Vzz along c, and 25Mg's coupling and highest NQR line as 0.159 and 0.048 MHz. Only Vzz is given as a value, and it shows only that the gradient is near zero, since in a metal so small a one may be mostly the k-mesh's noise.", "The remaining notes are on the crystal's structure and ground state.", "The magnetic order is undecided, since the lowest states are too close to rank with confidence. DFT often gives a metal weak moments that the real one lacks, so this one's may not be real."]}, "run_times": {"this_property": ["Our DFT code, r²SCAN single point with electric field gradients, 2 runs (6 atoms, spin-polarised): 50 s (2,048 k-points) and 72 s (4,332 k-points) on 16 vCPUs (AMD EPYC)."]}}